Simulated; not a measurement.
{"formula": "InCl3", "space_group": "C2/m", "property": "electronic permittivity and Born charges", "method": {"name": "HSE06 perturbation theory, with the ions held, on the structure from r²SCAN+rVV10", "program": "dft", "known_error": "In our tests of HSE06 on 19 crystals without moments, the electronic permittivity was typically 2% from the measured one, and at worst 35% too low."}, "notes": ["The indices and the reflectance, at normal incidence, hold well below the gap and above the vibrations, and the polarisability is by Clausius and Mossotti's relation. A single permittivity is a mean over directions, and the single index and the reflectance follow from the mean electronic permittivity. The principal indices are listed lowest first, and the birefringence is their spread.", "Tensors have x along a and y in the plane of a and b, and a Born tensor is that of the atom at its site's listed position, with a row for each direction of the field. An element's sites are numbered in the structure's order.", "The structure's stability wasn't tested in HSE06.", "The remaining notes are on the crystal's structure and ground state.", "The gap of a halide in r²SCAN+rVV10 is typically 25 to 35% too narrow, by our tests."], "values": {"electronic_permittivity": 3.11, "refractive_index": 1.76, "principal_refractive_indices": [1.691, 1.796, 1.798], "birefringence": 0.107, "reflectance_below_the_gap": 0.076, "electronic_polarisability_Å3_per_formula_unit": 10.4, "electronic_permittivity_tensor": [[3.22, 0, -0.01], [0, 3.23, 0], [-0.01, 0, 2.86]], "born_charges_e": [{"site": "In", "mean": 3.16, "tensor": [[3.55, 0, -0.01], [0, 3.55, 0], [-0.01, 0, 2.37]]}, {"site": "Cl1", "mean": -1.05, "tensor": [[-0.7, 0, -0.18], [0, -1.67, 0], [-0.24, 0, -0.78]]}, {"site": "Cl2", "mean": -1.05, "tensor": [[-1.42, -0.42, 0.09], [-0.41, -0.94, -0.16], [0.13, -0.22, -0.8]]}]}, "structure": {"cell": {"a": 6.413, "b": 11.092, "c": 6.277, "beta": 109.52}, "sites": [["In", "4g", 0, 0.1664, 0], ["Cl", "4i", 0.2269, 0, 0.2457], ["Cl", "8j", 0.2458, 0.1751, 0.758]], "relaxed_in": "r²SCAN+rVV10", "starting_structure": "a calculated one from the Materials Cloud three-dimensional crystals database, as copied in the data set Massive Atomic Diversity"}, "ground_state": {"method": "r²SCAN+rVV10", "program": "dft", "energy_above_hull_meV_per_atom": 0, "magnetic_order": "none"}, "notes_on_the_results": {"notes": ["Light that passes straight through the layers has indices of 1.796 and 1.798, which differ by 0.002."]}, "run_times": {"this_property": ["HSE06 single point (8 atoms, 18 k-points): 10 s on 16 vCPUs (AMD EPYC).", "HSE06 DFPT permittivity and Born charges with their ground state (8 atoms, 18 k-points, further k-points of its own for the field's response): 43 s on 16 vCPUs (AMD EPYC).", "Together these used 14 vCPU-minutes."]}}